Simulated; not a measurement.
{"formula": "K2(PF6)F2", "space_group": "C2/m", "property": "effective masses", "method": {"name": "r²SCAN without spin–orbit coupling or phonons, as the bare bands' conductivity masses, averaged over each edge's carriers at 300 K", "program": "The DFT code and BoltzTraP2 26.3.1"}, "notes": ["A carrier's mass is the harmonic mean over directions.", "The distance to the next band is the least at one k-point, among the states within 0.1 eV of the edge.", "A density-of-states mass is that of one band with both spins which would hold as many carriers.", "The moments are held in their order, which a real crystal may have lost at 300 K. Another order, even of nearly the same energy, can halve or double a heavy mass.", "Values are capped at 50 mₑ. A heavier mass is only rough, and the interpolation's noise can make it far too light.", "Coordinates of k are in the reciprocal axes of the conventional cell.", "The remaining notes are on the crystal's structure and ground state.", "Where the moments lie on non-metals, the gap in r²SCAN can be far narrower than a hybrid functional's.", "r²SCAN can choose the wrong magnetic order, or give one to a crystal that really has none."], "caution": "Some of these results are doubtful; see the notes after them.", "values": {"electron_mass_mₑ": "over 50", "electron_masses_by_direction_mₑ": {"at 7° from c": "over 50", "at 7° from the normal to the bc plane": "over 50", "along b": "over 50"}, "electron_density_of_states_mass_mₑ": 22, "effective_density_of_conduction_states_at_300_K_per_cm3": 2.6e+21, "conduction_bottom_at": "zone-boundary point k = (0, 0, 0.5)", "distance_to_the_next_conduction_band_of_its_spin_eV": 4.95, "distance_to_the_conduction_bottom_of_the_other_spin_eV": 4.96, "hole_mass_mₑ": "over 50", "hole_masses_by_direction_mₑ": {"along c": "over 50", "along b": "over 50", "normal to the bc plane": "over 50"}, "hole_density_of_states_mass_mₑ": 26, "effective_density_of_valence_states_at_300_K_per_cm3": 3.4e+21, "valence_top_at": "zone-boundary point k = (1, 0, 0)", "distance_to_the_next_valence_band_of_its_spin_eV": 0.26, "distance_to_the_valence_top_of_the_other_spin_eV": 0.48}, "structure": {"cell": {"a": 10.48, "b": 7.6, "c": 4.867, "beta": 113.68}, "sites": [["K", "4i", 0.324, 0, 0.701], ["P", "2a", 0, 0, 0], ["F", "4i", 0.0954, 0, 0.812], ["F", "4i", 0.4256, 0, 0.2958], ["F", "8j", 0.0988, 0.1508, 0.2196]], "relaxed_in": "r²SCAN", "starting_structure": "a calculated one from the Alexandria database"}, "ground_state": {"method": "r²SCAN", "program": "dft", "energy_above_hull_meV_per_atom": 38, "magnetic_order": "ferromagnetic", "kind_of_order_is_decided_in_this_method": false}, "notes_on_the_results": {"notes": ["Electrons, whose edge lies at the zone-boundary point k = (0, 0, 0.5): 100 mₑ at 7° from c, 360 at 7° from the normal to the bc plane and 750 along b, with a harmonic mean of 220. Their density-of-states mass, that of one band with both spins which would hold as many carriers as all their valleys do, is 21.9 mₑ. At the edge's own wavevector, the next band of its spin lies 6.82 eV higher. Among the states within 0.1 eV of the edge, that vertical distance falls to about 4.95 eV. The other spin's edge lies about 4.96 eV higher.", "Holes, whose edge lies at the zone-boundary point k = (1, 0, 0): 92 mₑ along c, 630 along b and 2500 normal to the bc plane, with a harmonic mean of 230. Their density-of-states mass, that of one band with both spins which would hold as many carriers as all their valleys do, is 26.3 mₑ. At the edge's own wavevector, the next band of its spin lies 0.31 eV lower. Among the states within 0.1 eV of the edge, that vertical distance falls to about 0.26 eV. The other spin's edge lies about 0.48 eV lower.", "The gap of these bands, 2.39 eV, is well under HSE06's, 4.37, so their edges may be other states than the real ones, or have other shapes.", "The remaining notes are on the crystal's structure and ground state.", "The magnetic order is undecided, since the lowest states are too close to rank with confidence."], "on_the_method": {"known_error": "We have no test on magnets or on bands as narrow as its electrons' and holes', whose masses depend strongly on the functional, and whose real carriers often hop as small polarons."}}, "run_times": {"this_property": ["r²SCAN single point with band energies, 5 runs (11 atoms, 256 k-points, spin-polarised): from 9 s (bands at 89 k-points) to 48 s (bands at 320 k-points) on 16 vCPUs, summing to 1.9 min.", "BoltzTraP2, band interpolation and Boltzmann transport (11 atoms, 4 bands, 89 irreducible k-points): 4 s on 4 vCPUs (AMD EPYC).", "Together these used 30 vCPU-minutes."]}}